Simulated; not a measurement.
{"material": "ZrO2 with Ba on 3.12% of the cation sites and compensating vacancies on 1.56% of the O sites, as a (001) film at +1% biaxial strain", "series": ["Fluorite oxides with 1 Ba on cation sites and 1 anion vacancy, in a cell of 32 formula units, as a (001) film at +1% strain: the host changes", "ZrO2 with 1 X on cation sites and 1 anion vacancy, in a cell of 32 formula units, as a (001) film at +1% strain: the element X changes", "ZrO2 with 1 Ba on cation sites and 1 anion vacancy, in a cell of 32 formula units, as a (001) film: the strain changes"], "method": "Plane-wave PAW DFT in our DFT code, with static nuclei, in a neutral periodic cell of 32 formula units, Zr31BaO63. Structures were searched with the learned potential PET-MAD, which also proposed the steps, and relaxed on r²SCAN+rVV10's forces at the k-point (¼, ¼, ¼). Values in r²SCAN, PBEsol and LDA are each relaxed again in that functional, on its own lattice, and HSE06's are single points on the r²SCAN+rVV10 structures. Energies, gaps and charges are taken on four k-points that include Γ, after a search for lower electronic states, which also tries spin in the main method, and in the others if the gap is narrow. A gap is between the last filled and the first empty level there, a defect's included. The smooth cutoff is centred at 570 eV, or 510 eV in HSE06. The film is a bulk cell with no surfaces, whose plane is held at this strain from the same composition's stress-free polar phase (positive is tensile). It can stretch and shear out of that plane. The polar phase's long axis is a, its polar and spacer layers alternate along b, and its polar axis is c. Space groups are those of the pure oxides. The starting state was tested for a plateau by relaxing its atoms further, towards 0.001 eV/Å, and then its cell if they moved, and any fall of over 0.5 meV per formula unit was kept. The reversed states and any minimum on a route weren't tested so. The cations are in one fixed quasi-random arrangement. Coordinations are Hoppe's effective ones, with their weighted bond lengths. The dopants' and vacancies' sites aren't searched again in the reversed state, so it can differ in energy. Uniform reversal is a climbing elastic band on which the rows of anions along c are held in step, as is the ions' net shift along a and b. The atoms are otherwise free. A barrier is its top over the starting state. That top wasn't tested for a second unstable direction, so a lower way may lie beside it. The polarisation is half the charge that a reversal moves along c, by Berry phases. Those phases, and the images' and the reversed state's energies, are at (¼, ¼, ¼). The steepest slope is the field along c at which the band's own path would run downhill throughout. Nothing is relaxed in a field, so it only estimates the intrinsic coercive field. Real films switch by nuclei and moving walls, at lower fields. The free path holds no atoms, and its barrier depends on the cell's size. It was searched with PET-MAD, on which its way between the saddles rests. The other methods have only the saddle that is highest in the main one.", "known_errors": ["The checks against measurements give mean differences, for r²SCAN+rVV10 unless another method is named. Our marks were set beforehand. A value's is in brackets, and changes between compositions or stresses have to be within 50% of their size, with 80% going the right way.", "The polarisation by the tetragonal route, against spontaneous ones inferred from Y-doped HfO2 films: 12% off on 3 values (mark 20%). This met our marks.", "That polarisation, against √3 times the remanent one of (111) HfO2 films with Ce, Y or Zr: 2.1 times as large on 5 values (mark 20%); the changes are 46% off; 2 of 2 go the right way. This missed our marks. A remanent value counts only the part of a film that is polar and switches.", "The steepest slope of a uniform reversal's energy against its polarisation, on the route where it's least, against the coercive fields along c of (111) HfO2 films with Ce, Y or Zr: 7.7 times as large on 5 values (mark 50%). This missed our marks. Films switch by nuclei and moving walls.", "Barriers have no measured values. Other dopants weren't checked, nor the effects of vacancies or strain.", "VASP's r²SCAN+rVV10 differs by 4% on 22 barriers (of 74 meV per formula unit on average).", "In undoped crystals, on 24 barriers (of 106 meV per formula unit on average), the differences from the RPA are 5% for r²SCAN+rVV10, 7% for r²SCAN, 5% for PBEsol, 9% for LDA and 12% for HSE06.", "The free path is searched twice, the second time harder, and the lower sound one is kept. ", "Our DFT code warns that the Berry phases' mesh is coarse, but 2×2×4 k-points changed 15 polarisations by 0.3% at most.", "Another quasi-random arrangement of the dopants changed 48 uniform barriers by 11% on average, and 37 meV per formula unit at most."], "doubts": ["Some of these results are doubtful; see the notes after them."], "starting_state": {"r²SCAN+rVV10": {"a_b_c_A": [5.344, 5.113, 5.079], "angles_deg": [90.1, 90.1, 90.0], "volume_per_cation_site_A3": 34.7, "by_element": {"Ba": {"coordination": 7.0, "bond_A": 2.608, "bader_charge_e": 1.54}, "Zr": {"coordination": 6.6, "bond_A": 2.149, "bader_charge_e": 2.69}, "O": {"coordination": 3.3, "bond_A": 2.15, "bader_charge_e": -1.35}}, "mean_anion_shifts_from_fluorite_A": {"tetragonal_along_a": 0.367, "polar_along_c": 0.278, "antipolar_along_c": 0.274}, "mean_stress_in_the_plane_GPa": 4.0}, "gap_eV": {"r²SCAN+rVV10": 4.16, "HSE06": 5.23}}, "uniform_reversal": {"by the tetragonal structure": {"motion": "The threefold oxygens go back through their fluorite sites, and the same layers end polar.", "barrier_meV_per_formula_unit": {"r²SCAN+rVV10": 46.9, "LDA": 46.4, "HSE06": 39.0}, "polarisation_uC_per_cm2": {"r²SCAN+rVV10": 43.0, "r²SCAN": 40.6, "PBEsol": 44.7, "LDA": 46.7}, "steepest_slope_as_a_field_there_and_back_MV_per_cm": {"r²SCAN+rVV10": [9.0, 2.4], "LDA": [9.1, 3.1]}, "reversed_state's_energy_meV_per_formula_unit": {"r²SCAN+rVV10": 41.7, "r²SCAN": 38.3, "PBEsol": 36.5, "LDA": 39.2}, "no_field": "In r²SCAN and PBEsol the band takes another way, or is too irregular for one.", "r²SCAN+rVV10": {"tetragonal_minimum": "none, so the band may pass by other structures", "anions'_mean_travel_against_the_cations_A": 0.488, "effective_charge_of_an_anion_over_that_travel_e": -1.94, "images": {"charge_switched_uC_per_cm2": [0.0, 6.2, 12.7, 19.6, 26.5, 33.9, 42.2, 51.0, 58.9, 67.9, 73.1, 79.7, 85.9], "energy_meV_per_formula_unit": [0.0, 5.1, 16.8, 29.4, 38.2, 42.2, 42.7, 43.3, 46.0, 46.9, 46.6, 43.8, 41.7], "largest_force_left_eV_per_A": 0.05}}, "top": {"r²SCAN+rVV10": {"a_b_c_A": [5.344, 5.113, 5.105], "angles_deg": [90.8, 88.7, 90.0], "volume_per_cation_site_A3": 34.87, "by_element": {"Ba": {"coordination": 6.7, "bond_A": 2.548, "bader_charge_e": 1.54}, "Zr": {"coordination": 6.2, "bond_A": 2.135, "bader_charge_e": 2.69}, "O": {"coordination": 3.1, "bond_A": 2.139, "bader_charge_e": -1.35}}, "mean_anion_shifts_from_fluorite_A": {"tetragonal_along_a": 0.331, "polar_along_c": -0.106, "antipolar_along_c": -0.117}, "mean_stress_in_the_plane_GPa": 2.3}, "gap_eV": {"r²SCAN+rVV10": 4.21, "HSE06": 5.31}}}, "with the layers changing roles": {"motion": "The spacer layers turn polar as the polar ones turn into spacers. Halfway is the Pbcn structure, or the tetragonal one where the antipolar shift vanishes.", "barrier_meV_per_formula_unit": {"r²SCAN+rVV10": 37.7, "r²SCAN": 28.7, "PBEsol": 31.9, "LDA": 41.6, "HSE06": 23.4}, "HSE06_along_the_band": {"about": "The r²SCAN+rVV10 top is image 14, where the start is 0. HSE06 was run on each inner image whose r²SCAN+rVV10 energy over the start is positive and exceeds 80% of HSE06's at that top, and its highest counts as its top. Its own path wasn't relaxed.", "energy_by_image_meV_per_formula_unit": {"3": 11.5, "4": 14.5, "5": 9.4, "6": 5.2, "7": -0.3, "8": -10.8, "12": -6.5, "13": 8.0, "14": 16.5, "15": 18.0, "16": 20.0, "17": 23.4, "18": 22.5, "19": 19.6, "the band's end": 19.6}}, "polarisation_uC_per_cm2": {"r²SCAN+rVV10": 45.0, "r²SCAN": 42.4, "PBEsol": 45.7, "LDA": 48.6}, "steepest_slope_as_a_field_there_and_back_MV_per_cm": {"r²SCAN+rVV10": [12.3, 8.5], "r²SCAN": [14.2, 10.6], "PBEsol": [15.9, 11.4], "LDA": [16.3, 10.0]}, "reversed_state's_energy_meV_per_formula_unit": {"r²SCAN+rVV10": 24.2, "r²SCAN": 21.4, "PBEsol": 22.3, "LDA": 25.7}, "antipolar_shift_near_halfway_A": {"r²SCAN+rVV10": 0.23, "r²SCAN": 0.24, "PBEsol": 0.23, "LDA": 0.22}, "r²SCAN+rVV10": {"anions'_mean_travel_against_the_cations_A": 0.513, "effective_charge_of_an_anion_over_that_travel_e": -1.93, "images": {"charge_switched_uC_per_cm2": [0.0, 3.2, 6.8, 11.6, 16.5, 21.1, 27.6, 33.7, 38.8, 43.5, 46.0, 48.3, 53.2, 59.9, 66.8, 71.4, 77.0, 79.1, 83.1, 85.2, 90.0], "energy_meV_per_formula_unit": [0.0, 2.4, 9.8, 20.8, 27.4, 25.1, 25.2, 23.8, 15.7, 8.1, 3.8, 9.1, 21.2, 32.8, 37.7, 35.6, 33.8, 36.5, 32.2, 27.3, 24.2], "largest_force_left_eV_per_A": 0.08}}, "top": {"r²SCAN+rVV10": {"a_b_c_A": [5.344, 5.113, 5.153], "angles_deg": [90.4, 85.3, 90.0], "volume_per_cation_site_A3": 35.08, "by_element": {"Ba": {"coordination": 6.2, "bond_A": 2.562, "bader_charge_e": 1.54}, "Zr": {"coordination": 6.3, "bond_A": 2.129, "bader_charge_e": 2.68}, "O": {"coordination": 3.2, "bond_A": 2.133, "bader_charge_e": -1.34}}, "mean_anion_shifts_from_fluorite_A": {"tetragonal_along_a": 0.382, "polar_along_c": -0.096, "antipolar_along_c": 0.251}, "mean_stress_in_the_plane_GPa": -0.5}, "gap_eV": {"r²SCAN+rVV10": 4.05, "HSE06": 5.11}}}, "across the cation planes": {"motion": "The threefold oxygens go on through a plane of cations, by the Pbcm structure. That moves charge the opposite way to the other two routes.", "barrier_meV_per_formula_unit": {"r²SCAN+rVV10": 131.1, "r²SCAN": 145.2, "PBEsol": 134.3, "LDA": 127.9, "HSE06": 165.6}, "polarisation_uC_per_cm2": {"r²SCAN+rVV10": 65.0, "r²SCAN": 66.9, "PBEsol": 64.9, "LDA": 63.9}, "steepest_slope_as_a_field_there_and_back_MV_per_cm": {"r²SCAN+rVV10": [14.2, 14.1], "r²SCAN": [15.6, 15.0], "PBEsol": [15.0, 14.7], "LDA": [14.8, 14.7]}, "reversed_state's_energy_meV_per_formula_unit": {"r²SCAN+rVV10": -0.1, "r²SCAN": 0.0, "PBEsol": -0.1, "LDA": -0.1}, "r²SCAN+rVV10": {"anions'_mean_travel_against_the_cations_A": 0.694, "effective_charge_of_an_anion_over_that_travel_e": -2.06, "images": {"charge_switched_uC_per_cm2": [0.0, 8.4, 19.1, 32.1, 47.6, 64.8, 82.3, 97.8, 110.9, 121.6, 129.9], "energy_meV_per_formula_unit": [0.0, 8.0, 34.2, 74.1, 113.5, 130.8, 113.3, 74.1, 34.4, 8.0, -0.1], "largest_force_left_eV_per_A": 0.05}}, "top": {"r²SCAN+rVV10": {"a_b_c_A": [5.344, 5.113, 4.948], "angles_deg": [90.1, 90.0, 90.0], "volume_per_cation_site_A3": 33.8, "by_element": {"Ba": {"coordination": 7.4, "bond_A": 2.635, "bader_charge_e": 1.53}, "Zr": {"coordination": 6.1, "bond_A": 2.14, "bader_charge_e": 2.67}, "O": {"coordination": 3.0, "bond_A": 2.13, "bader_charge_e": -1.34}}, "mean_anion_shifts_from_fluorite_A": {"tetragonal_along_a": 0.359, "polar_along_c": 0.608, "antipolar_along_c": 0.607}, "mean_stress_in_the_plane_GPa": 4.8}, "gap_eV": {"r²SCAN+rVV10": 3.65, "HSE06": 4.72}}}}, "easiest_uniform_route": {"r²SCAN+rVV10": "with the layers changing roles", "HSE06": "with the layers changing roles"}, "lowest_free_path_found": {"search": "PET-MAD relaxed 14 paths, towards 3 reversed states. The one that was kept, by its r²SCAN+rVV10 top, began as the route with the layers changing roles, taken as a moving front. It has 3 high summits in PET-MAD, of which r²SCAN+rVV10 refined 1.", "barrier_meV_per_formula_unit": {"r²SCAN+rVV10": 33.1, "r²SCAN": 26.2, "PBEsol": 28.3, "LDA": 36.1, "HSE06": 21.0}, "PET-MAD": {"deepest_well_on_the_way_under_both_polar_states_meV_per_formula_unit": 6}, "r²SCAN+rVV10": {"barrier_eV_per_cell": 1.06, "barrier_over_the_lowest_uniform_one": 0.88, "rows_of_oxygen_at_the_top": {"under a fifth of the way": 0, "on their way": 3, "over four fifths of the way": 13}}, "top": {"r²SCAN+rVV10": {"a_b_c_A": [5.344, 5.113, 5.125], "angles_deg": [90.3, 87.6, 90.0], "volume_per_cation_site_A3": 34.98, "by_element": {"Ba": {"coordination": 6.5, "bond_A": 2.572, "bader_charge_e": 1.55}, "Zr": {"coordination": 6.3, "bond_A": 2.133, "bader_charge_e": 2.68}, "O": {"coordination": 3.2, "bond_A": 2.137, "bader_charge_e": -1.34}}, "mean_anion_shifts_from_fluorite_A": {"tetragonal_along_a": 0.376, "polar_along_c": -0.178, "antipolar_along_c": 0.265}, "mean_stress_in_the_plane_GPa": 1.4}, "gap_eV": {"r²SCAN+rVV10": 4.04, "HSE06": 5.14}}}, "changes": {"from": "ZrO2 with Ba on 3.12% of the cation sites and compensating vacancies on 1.56% of the O sites, as a (001) film at 0% biaxial strain", "the barrier to uniform reversal with the layers changing roles, in meV per formula unit": "Not compared, as the two cases' bands pass by different structures halfway.", "the barrier to uniform reversal across the cation planes, in meV per formula unit": {"r²SCAN+rVV10": 3.1, "r²SCAN": 5.7, "PBEsol": 2.6, "LDA": -1.4, "HSE06": 7.4, "methods_agree_on_the_sign": "too close to tell"}, "the barrier on the lowest free path found, in meV per formula unit": {"r²SCAN+rVV10": -2.4, "r²SCAN": -9.2, "PBEsol": -3.6, "LDA": 1.3, "HSE06": -16.8, "methods_agree_on_the_sign": "too close to tell", "note": "The two paths lead to different reversed states, by different routes, which the methods can rank differently."}, "the polarisation that reverses across the cation planes, in μC/cm²": {"r²SCAN+rVV10": 1.7, "r²SCAN": 2.1, "PBEsol": 1.5, "LDA": 0.7, "methods_agree_on_the_sign": "yes"}}, "r²SCAN+rVV10_structure_at_the_top_with_the_layers_changing_roles": {"cell_A": [[10.689, 0.0, 0.0], [0.0, 10.226, 0.0], [0.843, -0.068, 10.271]], "fractional_positions": {"Ba": "0.9854 0.9702 0.9863", "Zr": "0.0209 0.9917 0.5427; 0.9854 0.2273 0.2563; 0.9801 0.2680 0.7792; 0.0099 0.4933 0.0415; 0.0283 0.4790 0.5203; 0.9810 0.7572 0.2800; 0.0009 0.7195 0.7415; 0.2211 0.9981 0.2720; 0.2484 0.0248 0.7555; 0.2549 0.2617 0.0397; 0.2783 0.2651 0.5217; 0.2355 0.5223 0.2586; 0.2350 0.4950 0.7852; 0.2694 0.7705 0.0240; 0.2692 0.7661 0.5368; 0.5196 0.9897 0.0239; 0.5182 0.9871 0.5367; 0.4838 0.2295 0.2571; 0.4826 0.2593 0.7819; 0.5053 0.4867 0.0382; 0.5238 0.4834 0.5289; 0.4782 0.7482 0.2757; 0.4941 0.7300 0.7591; 0.7255 0.0073 0.2725; 0.7403 0.0250 0.7593; 0.7586 0.2699 0.0407; 0.7763 0.2671 0.5276; 0.7357 0.5197 0.2697; 0.7345 0.5016 0.7864; 0.7509 0.7543 0.0396; 0.7669 0.7682 0.5396", "O": "0.1463 0.1249 0.1350; 0.0606 0.0944 0.3709; 0.1829 0.0991 0.5854; 0.0818 0.1178 0.8220; 0.1066 0.3743 0.1670; 0.1909 0.3999 0.4164; 0.1186 0.3604 0.6558; 0.1361 0.3663 0.9136; 0.1578 0.6117 0.1070; 0.0671 0.6041 0.3619; 0.1574 0.6148 0.6357; 0.0725 0.6058 0.8769; 0.1140 0.8562 0.1629; 0.1547 0.8690 0.4152; 0.1195 0.8669 0.6657; 0.2003 0.8927 0.9011; 0.4069 0.1438 0.0992; 0.3161 0.1513 0.3514; 0.4136 0.1402 0.6317; 0.3203 0.1606 0.8716; 0.3581 0.3825 0.1623; 0.4408 0.3526 0.4163; 0.3667 0.3905 0.6585; 0.3883 0.3952 0.9095; 0.3975 0.6357 0.1311; 0.3168 0.6529 0.3728; 0.4160 0.6409 0.6068; 0.3260 0.6462 0.8606; 0.3591 0.8933 0.1539; 0.4066 0.8800 0.4124; 0.3729 0.8831 0.6607; 0.4483 0.8515 0.9153; 0.6433 0.1217 0.1294; 0.5622 0.0976 0.3697; 0.6678 0.1114 0.6022; 0.5705 0.1027 0.8560; 0.6078 0.3725 0.1635; 0.6881 0.4000 0.4204; 0.6177 0.3667 0.6624; 0.6371 0.3667 0.9108; 0.6456 0.6127 0.1220; 0.5668 0.6059 0.3674; 0.6601 0.6178 0.6366; 0.5802 0.6077 0.8822; 0.6013 0.8659 0.1563; 0.6587 0.8748 0.4153; 0.6207 0.8714 0.6673; 0.7132 0.9123 0.9279; 0.8885 0.1479 0.1152; 0.8142 0.1507 0.3606; 0.9108 0.1443 0.6236; 0.8223 0.1630 0.8680; 0.8587 0.3891 0.1658; 0.9385 0.3514 0.4161; 0.8663 0.3959 0.6593; 0.8835 0.4032 0.9138; 0.8977 0.6408 0.1262; 0.8157 0.6549 0.3748; 0.9176 0.6391 0.5995; 0.8300 0.6691 0.8632; 0.8409 0.8708 0.1750; 0.9083 0.8786 0.4279; 0.8743 0.8839 0.6834"}}, "notes_on_the_results": {"doubts": ["In r²SCAN the band by the tetragonal structure settled on another way than in r²SCAN+rVV10, so its top (41.9 meV per formula unit) isn't counted as this route's barrier.", "In PBEsol the band by the tetragonal structure settled on another way than in r²SCAN+rVV10, so its top (43.9 meV per formula unit) isn't counted as this route's barrier.", "On the free path HSE06 has only a point at the r²SCAN+rVV10 top, and is much lower there. Its own top may lie elsewhere on that path and be higher."]}, "run_times": ["tighter r²SCAN+rVV10 relaxations of the phases in our DFT code, 6 runs (95 atoms): 64 to 170 s each on 8 vCPUs (AMD EPYC, Intel Xeon).", "one route's r²SCAN+rVV10 relaxations and elastic bands in our DFT code, with starts and steps from PET-MAD, 3 runs (95 atoms): 718 to 3,981 s each on 8 vCPUs (Intel Xeon).", "a search for paths with PET-MAD, and its r²SCAN+rVV10 saddles in our DFT code, 2 runs (95 atoms): 1,140 to 1,753 s each on 16 vCPUs (Intel Xeon).", "r²SCAN+rVV10 single points in our DFT code, with a search for lower electronic states and Bader charges (95 atoms): 1,816 s on 8 vCPUs (Intel Xeon).", "the phases, bands and saddle relaxed again in r²SCAN, in our DFT code, with steps from PET-MAD (95 atoms): 2,284 s on 8 vCPUs (Intel Xeon).", "tighter r²SCAN relaxations of the phases in our DFT code (95 atoms): 516 s on 8 vCPUs (Intel Xeon).", "r²SCAN single points in our DFT code, with a search for lower electronic states (95 atoms): 607 s on 8 vCPUs (AMD EPYC).", "the phases, bands and saddle relaxed again in PBEsol, in our DFT code, with steps from PET-MAD (95 atoms): 3,245 s on 8 vCPUs (Intel Xeon).", "tighter PBEsol relaxations of the phases in our DFT code (95 atoms): 590 s on 8 vCPUs (Intel Xeon).", "PBEsol single points in our DFT code, with a search for lower electronic states (95 atoms): 215 s on 8 vCPUs (Intel Xeon).", "the phases, bands and saddle relaxed again in LDA, in our DFT code, with steps from PET-MAD (95 atoms): 2,980 s on 8 vCPUs (Intel Xeon).", "tighter LDA relaxations of the phases in our DFT code (95 atoms): 264 s on 8 vCPUs (Intel Xeon).", "LDA single points in our DFT code, with a search for lower electronic states (95 atoms): 359 s on 8 vCPUs (Intel Xeon).", "HSE06 single points in our DFT code, with a search for lower electronic states (95 atoms): 3,044 s on 16 vCPUs (AMD EPYC).", "r²SCAN+rVV10 single points in our DFT code, with a search for lower electronic states and Berry phases (95 atoms): 3,355 s on 8 vCPUs (Intel Xeon).", "r²SCAN single points in our DFT code, with a search for lower electronic states and Berry phases (95 atoms): 3,009 s on 8 vCPUs (Intel Xeon).", "PBEsol single points in our DFT code, with a search for lower electronic states and Berry phases (95 atoms): 870 s on 8 vCPUs (Intel Xeon).", "LDA single points in our DFT code, with a search for lower electronic states and Berry phases (95 atoms): 1,166 s on 8 vCPUs (Intel Xeon).", "HSE06 single points in our DFT code, with a search for lower electronic states, 3 runs (95 atoms): 12 to 91 s each on one H100."]}